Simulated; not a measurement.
{"formula": "Rb2MgHf2Se6", "space_group": "C2/m", "property": "Bader charges", "method": {"name": "r²SCAN+rVV10, with Bader's analysis of the density", "program": "our DFT code", "known_error": "In our tests on over 100 crystals, our DFT code's and VASP's mean charges of an element differed by 0.01 e in the median, and by about 0.3 e at most, in perchlorates, where our DFT code's match a calculation with all the electrons."}, "notes": ["A Bader charge is not an oxidation state: in a salt it's usually smaller, and in an alloy it also counts how the atoms share the space.", "Our own script averages the atoms' charges, and gives any maximum of the density on a bond between two like atoms of a non-metal or metalloid to those atoms.", "The values leave out spin–orbit coupling.", "The remaining notes are on the crystal's structure and ground state.", "The gap in r²SCAN+rVV10 is typically 20 to 30% too narrow, by our tests.", "With spin–orbit coupling a gap in r²SCAN+rVV10 is usually too narrow, so it needn't be nearer the real one than the gap without."], "values": {"mean_charges_e": {"Rb": 0.81, "Mg": 1.69, "Hf": 2.14, "Se": -1.26}, "mean_basin_volumes_Å3": {"Rb": 28.3, "Mg": 6.1, "Hf": 13.2, "Se": 35.9}}, "structure": {"cell": {"a": 6.726, "b": 11.644, "c": 8.347, "beta": 105.14}, "sites": [["Rb", "4g", 0, 0.164, 0], ["Mg", "2c", 0, 0, 0.5], ["Hf", "4h", 0, 0.3331, 0.5], ["Se", "4i", 0.284, 0, 0.312], ["Se", "8j", 0.2317, 0.1697, 0.6867]], "relaxed_in": "r²SCAN+rVV10", "starting_structure": "a calculated one from the Alexandria database"}, "ground_state": {"method": "r²SCAN+rVV10", "program": "our DFT code", "energy_above_hull_meV_per_atom": 0, "magnetic_order": "none"}, "notes_on_the_results": {"notes": ["The basins leave out 3% of the cell, where the density is under 0.001 electrons per bohr³."]}, "run_times": {"this_property": ["Our DFT code, r²SCAN+rVV10 single point with Bader charges (11 atoms, 135 k-points): 24 s on 16 vCPUs (Intel Xeon)."]}}